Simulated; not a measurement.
{"material": "amorphous SiO₂/largely crystalline HfO₂ with an oxide layer of Sn", "family": "dipole layers between amorphous silica and largely crystalline hafnia", "design": {"dopant": "Sn", "codopant": null, "share": 50}, "added_cations_1e14_per_cm2": {"Sn": 7.26}, "method": "Learned potentials made this structure. NEP89 quenched the two films, and PET-MAD relaxed them, and then, with every mass set to 25 u, melted the middle of the stack at 5000 K, held it at 3200 K for 4.5 ps, cooled it to 1400 K in 9 ps and then to 100 K, and relaxed it. r²SCAN at 500 eV (PAW, Γ point, dipole correction) then relaxed it for up to 12 steps, towards 0.12 eV/Å. Atoms tagged 0 stayed where the potentials put them, and those tagged 2 moved as one body. The undoped stacks' and crystalline oxides' values were calculated beforehand in the DFT code, with the same PAW files. A threshold shift is the vacuum step of a blank, which is the same stack with a layer of HfO₂, less this stack's.", "check_against_measurements": "This method missed its check: for six elements, differences between mean shifts were 0.32 V off, where 0.25 was allowed and predicting no change gives 0.44. That supports a large change's direction, and not its size. The other quantities are unchecked. No measured shift was compared for Sn.", "limits": "There is no silicon channel, gate metal or fixed charge, and the layer was put at the interface by hand. The potentials have no explicit long-range electrostatics. PET-MAD's energies favour large dipoles more than r²SCAN's do, so it probably exaggerates differences between layers. The slab's free faces can set its gap. The melt's height is fixed by an assumed volume for each oxide, which the added thickness mostly repeats.", "note": "This is one small glass. Its step scatters from glass to glass by 0.6 to 1.2 V, depending on the layer, so only the mean of many is a prediction. A state's shares are as the DFT code divides it among the atoms, and another division would give other shares.", "zero_of_the_shifts": "The blank only adds HfO₂ to HfO₂, which should shift nothing, yet its vacuum step lies 0.26 ± 0.05 V from that of the stack with no layer, for an unknown cause. So the zero of these shifts is unsure by about that much, and those from the blank were mostly more negative than the measured ones. This layer's mean shift is negative from the blank and positive from the stack with no layer, so the calculation doesn't show which way it moves a threshold.", "threshold_shift_of_all_cells_V": {"mean": -0.005, "standard_error": 0.066, "cells": 121, "mean_from_the_stack_with_no_layer": 0.246}, "r2SCAN": {"vacuum_step_hafnia_less_silica_eV": -0.919, "slab_gap_eV": 2.363, "highest_filled_state_shares": {"O": 0.96, "Si": 0.0, "Hf": 0.04, "Sn": 0.0}, "lowest_empty_state_shares": {"O": 0.6, "Si": 0.01, "Hf": 0.03, "Sn": 0.36}, "threshold_shift_V": -0.762, "largest_force_left_eV_per_angstrom": 0.895, "dopants": {"Sn": {"effective_coordination_number": 4.61, "oxygen_bond_angstrom": 2.042, "share_of_its_oxygens_on_Si": 0.4, "share_of_its_oxygens_on_Hf": 0.5}}, "Si_O_Si_bridges": 42, "oxygens_on_one_Si": 12, "O_O_bonds": 1}, "structure_from_the_learned_potentials": {"cell_angstrom": [10.5, 10.5, 30.0], "elements": "O O Si O O Si O Si Si O O O Si O O O O O O O O O O Si O O O O O Si Si O Si Si O O O O Si O O O O Si Si O Si Si Si O O Si Si O Si O O O Si O O O Si O Si O O Si O O O Si O O Hf O O O Hf O Hf O O O O O O Hf O O Hf O O O O O Hf O Hf O Hf O Hf O Hf Hf O Hf Hf Hf O Hf O O Hf O O Hf O Hf O Hf O O O O O O O O Hf Hf O Hf O O O O Hf O Hf O O O O Sn Sn Sn Sn O O O O O Sn O O O O Sn O O Sn O Sn O O O", "tags": "101110010000011110111100011001100101111000100010100000101101001000011010121221211211122112111121122211222212222121212122112212211112111222211212111111111111111111111111", "positions_angstrom": [[6.697, 7.192, 11.49], [4.267, 9.809, 9.053], [2.149, 2.849, 10.857], [8.985, 5.732, 15.533], [0.701, 3.026, 11.67], [1.011, 0.326, 7.006], [6.202, 9.382, 7.133], [9.061, 9.117, 12.731], [4.406, 6.244, 7.475], [1.91, 1.123, 5.904], [3.037, 5.492, 7.865], [6.726, 3.792, 5.445], [10.164, 8.204, 6.893], [1.08, 6.881, 10.408], [9.03, 0.125, 13.341], [3.236, 3.147, 11.996], [8.818, 3.965, 11.475], [7.624, 4.59, 7.863], [2.315, 9.524, 10.935], [6.866, 5.578, 13.516], [2.268, 7.443, 12.819], [2.531, 1.422, 10.164], [8.337, 10.475, 8.123], [10.288, 6.881, 9.435], [7.386, 8.302, 9.172], [1.987, 3.93, 9.634], [8.378, 9.277, 11.271], [5.408, 3.419, 7.727], [9.9, 5.67, 8.429], [7.644, 1.071, 13.222], [6.845, 7.128, 13.122], [10.489, 1.35, 7.711], [3.357, 1.663, 6.431], [0.936, 7.038, 12.029], [8.288, 2.269, 6.792], [0.266, 5.626, 12.464], [5.317, 9.595, 15.696], [0.075, 8.475, 12.49], [7.829, 7.902, 10.618], [9.252, 4.658, 5.941], [2.946, 2.609, 7.712], [0.332, 9.541, 6.28], [6.483, 10.488, 13.453], [2.288, 4.052, 8.041], [7.985, 3.82, 6.473], [8.599, 2.178, 9.427], [7.882, 2.876, 10.7], [4.647, 9.438, 7.512], [2.762, 10.375, 9.648], [0.233, 6.815, 6.258], [1.908, 10.267, 8.23], [6.268, 4.406, 8.716], [8.918, 1.454, 8.03], [4.84, 5.424, 6.109], [8.662, 6.846, 16.687], [10.433, 8.205, 8.507], [9.627, 3.776, 17.041], [6.595, 3.734, 10.142], [7.622, 9.087, 7.787], [9.066, 6.875, 10.491], [4.16, 0.255, 6.659], [5.475, 5.844, 8.683], [10.194, 4.108, 12.324], [4.175, 7.852, 7.265], [10.364, 5.351, 6.897], [8.543, 8.26, 6.734], [1.026, 4.237, 7.039], [5.354, 9.508, 14.116], [5.608, 7.951, 13.705], [4.233, 2.712, 5.515], [7.488, 1.687, 11.707], [5.255, 3.833, 6.13], [8.249, 7.929, 13.48], [6.724, 0.731, 24.495], [6.969, 2.348, 20.397], [6.727, 4.231, 24.504], [1.473, 0.729, 24.495], [5.954, 8.674, 18.636], [2.769, 9.472, 24.126], [5.672, 0.714, 20.81], [6.904, 6.07, 20.353], [9.494, 2.479, 22.735], [8.396, 9.476, 18.656], [0.255, 5.926, 18.988], [2.913, 4.231, 20.903], [9.166, 7.731, 24.547], [6.772, 5.978, 22.543], [4.307, 4.282, 19.402], [0.339, 4.237, 20.913], [6.769, 9.481, 22.537], [1.71, 5.924, 20.446], [0.385, 0.684, 20.87], [2.851, 7.654, 20.536], [5.603, 7.735, 20.929], [6.773, 2.488, 22.541], [10.409, 0.655, 17.078], [7.013, 2.164, 17.162], [1.521, 5.975, 22.543], [2.771, 2.475, 24.129], [6.725, 7.732, 24.496], [6.921, 9.454, 20.331], [5.66, 4.252, 20.967], [8.02, 9.478, 24.121], [4.241, 9.474, 22.735], [0.107, 0.729, 23.021], [8.022, 2.477, 24.125], [3.44, 9.525, 19.052], [8.021, 5.978, 24.128], [2.77, 5.973, 24.13], [0.106, 7.728, 23.022], [3.914, 7.725, 24.553], [3.923, 0.905, 18.529], [3.919, 4.223, 24.555], [5.732, 2.85, 18.817], [5.355, 7.725, 23.025], [0.356, 7.673, 20.922], [4.244, 5.976, 22.742], [9.771, 0.65, 19.007], [1.473, 7.725, 24.498], [0.11, 4.228, 23.025], [1.712, 0.822, 13.699], [1.912, 9.525, 20.453], [9.166, 0.726, 24.546], [9.492, 9.479, 22.73], [7.548, 7.854, 16.168], [3.914, 0.72, 24.548], [1.524, 2.485, 22.542], [0.326, 2.49, 19.06], [8.089, 4.342, 20.223], [4.005, 10.04, 13.417], [4.145, 7.59, 18.901], [5.36, 4.228, 23.029], [8.292, 2.264, 18.693], [1.76, 2.532, 20.454], [2.871, 0.859, 20.464], [4.246, 2.478, 22.742], [1.519, 9.476, 22.539], [9.169, 4.226, 24.549], [5.355, 0.726, 23.023], [0.517, 9.386, 19.008], [9.706, 7.788, 19.21], [1.476, 4.228, 24.503], [8.155, 7.706, 20.547], [9.494, 5.978, 22.739], [7.786, 0.598, 16.281], [1.51, 7.616, 16.226], [0.345, 4.325, 15.635], [9.68, 4.16, 19.027], [1.322, 0.756, 15.777], [3.166, 7.721, 17.161], [5.532, 5.931, 18.929], [9.744, 3.847, 13.909], [2.966, 0.759, 16.851], [10.118, 7.646, 16.981], [2.187, 9.457, 12.986], [1.42, 9.21, 15.049], [3.076, 2.77, 18.8], [1.57, 2.802, 15.312], [8.176, 0.65, 20.536], [3.384, 2.286, 13.859], [5.792, 0.649, 17.841], [6.67, 3.871, 16.216], [6.82, 9.514, 16.995], [3.018, 5.755, 18.875], [7.752, 4.288, 14.663], [7.528, 2.346, 14.189], [8.34, 6.37, 18.234], [1.507, 5.848, 15.393]]}, "structure_after_r2SCAN": {"cell_angstrom": [10.5, 10.5, 30.0], "elements": "O O Si O O Si O Si Si O O O Si O O O O O O O O O O Si O O O O O Si Si O Si Si O O O O Si O O O O Si Si O Si Si Si O O Si Si O Si O O O Si O O O Si O Si O O Si O O O Si O O Hf O O O Hf O Hf O O O O O O Hf O O Hf O O O O O Hf O Hf O Hf O Hf O Hf Hf O Hf Hf Hf O Hf O O Hf O O Hf O Hf O Hf O O O O O O O O Hf Hf O Hf O O O O Hf O Hf O O O O Sn Sn Sn Sn O O O O O Sn O O O O Sn O O Sn O Sn O O O", "tags": "101110010000011110111100011001100101111000100010100000101101001000011010121221211211122112111121122211222212222121212122112212211112111222211212111111111111111111111111", "positions_angstrom": [[6.724, 7.192, 11.466], [4.267, 9.809, 9.053], [2.202, 2.804, 10.826], [9.274, 5.527, 15.374], [0.734, 2.877, 11.6], [1.011, 0.326, 7.006], [6.202, 9.382, 7.133], [9.226, 9.0, 12.672], [4.406, 6.244, 7.475], [1.91, 1.123, 5.904], [3.037, 5.492, 7.865], [6.726, 3.792, 5.445], [10.164, 8.204, 6.893], [1.116, 6.809, 10.358], [9.218, -0.006, 13.353], [3.255, 3.15, 11.984], [8.906, 4.025, 11.331], [7.624, 4.59, 7.863], [2.387, 9.453, 10.885], [7.069, 5.4, 13.341], [2.422, 7.28, 12.734], [2.615, 1.381, 10.168], [8.337, 10.475, 8.123], [10.288, 6.881, 9.435], [7.386, 8.302, 9.172], [2.005, 3.906, 9.636], [8.475, 9.255, 11.263], [5.408, 3.419, 7.727], [9.9, 5.67, 8.429], [7.835, 0.949, 13.283], [7.008, 6.986, 13.055], [10.489, 1.35, 7.711], [3.357, 1.663, 6.431], [1.048, 6.919, 11.978], [8.288, 2.269, 6.792], [0.388, 5.5, 12.426], [5.75, 9.413, 15.749], [0.227, 8.361, 12.444], [7.861, 7.904, 10.598], [9.252, 4.658, 5.941], [2.946, 2.609, 7.712], [0.332, 9.541, 6.28], [6.675, 10.336, 13.431], [2.288, 4.052, 8.041], [7.985, 3.82, 6.473], [8.599, 2.178, 9.427], [7.922, 2.897, 10.695], [4.647, 9.438, 7.512], [2.792, 10.354, 9.613], [0.233, 6.815, 6.258], [1.908, 10.267, 8.23], [6.268, 4.406, 8.716], [8.918, 1.454, 8.03], [4.84, 5.424, 6.109], [9.086, 6.656, 16.55], [10.433, 8.205, 8.507], [9.849, 3.508, 16.933], [6.602, 3.702, 10.147], [7.622, 9.087, 7.787], [9.095, 6.874, 10.51], [4.16, 0.255, 6.659], [5.475, 5.844, 8.683], [10.274, 4.016, 12.188], [4.175, 7.852, 7.265], [10.364, 5.351, 6.897], [8.543, 8.26, 6.734], [1.026, 4.237, 7.039], [5.593, 9.316, 14.156], [5.824, 7.745, 13.806], [4.233, 2.712, 5.515], [7.661, 1.817, 11.892], [5.255, 3.833, 6.13], [8.424, 7.772, 13.37], [7.398, 0.365, 24.275], [7.569, 2.061, 20.232], [7.401, 3.865, 24.284], [2.147, 0.363, 24.275], [6.267, 8.669, 18.47], [3.442, 9.106, 23.906], [6.327, 0.413, 20.52], [7.505, 5.758, 20.147], [10.168, 2.113, 22.516], [8.835, 9.2, 18.495], [0.758, 5.517, 18.783], [3.547, 3.843, 20.588], [9.84, 7.365, 24.327], [7.446, 5.612, 22.323], [4.948, 3.95, 19.107], [1.019, 3.775, 20.64], [7.443, 9.115, 22.318], [2.327, 5.527, 20.203], [1.085, 0.361, 20.675], [3.51, 7.273, 20.198], [6.289, 7.412, 20.724], [7.447, 2.121, 22.321], [10.278, 0.25, 16.722], [7.715, 2.221, 16.978], [2.195, 5.609, 22.323], [3.445, 2.109, 23.909], [7.399, 7.366, 24.276], [7.456, 9.112, 20.196], [6.274, 3.887, 20.716], [8.694, 9.112, 23.901], [4.915, 9.108, 22.516], [0.781, 0.363, 22.801], [8.695, 2.111, 23.905], [3.652, 9.055, 18.493], [8.695, 5.612, 23.908], [3.444, 5.607, 23.91], [0.78, 7.362, 22.802], [4.588, 7.359, 24.333], [4.435, 0.353, 18.106], [4.593, 3.857, 24.335], [6.591, 2.789, 18.546], [6.029, 7.359, 22.805], [1.043, 7.325, 20.64], [4.917, 5.609, 22.522], [10.232, 0.302, 19.097], [2.147, 7.359, 24.278], [0.784, 3.862, 22.806], [1.942, 0.662, 13.535], [2.457, 9.089, 20.175], [9.839, 0.359, 24.326], [10.166, 9.113, 22.51], [8.038, 7.732, 16.02], [4.587, 0.354, 24.328], [2.197, 2.119, 22.322], [1.008, 2.027, 18.731], [8.741, 4.061, 20.059], [4.208, 9.78, 13.513], [4.603, 7.213, 18.46], [6.034, 3.861, 22.809], [8.931, 1.922, 18.617], [2.476, 2.093, 20.199], [3.543, 0.348, 20.079], [4.92, 2.112, 22.522], [2.193, 9.11, 22.319], [9.843, 3.86, 24.329], [6.029, 0.359, 22.803], [0.94, 9.117, 18.778], [10.269, 7.408, 19.027], [2.15, 3.862, 24.283], [8.794, 7.372, 20.373], [10.167, 5.612, 22.519], [8.857, 0.339, 16.295], [1.951, 7.277, 15.889], [0.503, 4.086, 15.422], [10.316, 3.688, 18.921], [1.512, 0.489, 15.532], [3.704, 7.211, 16.645], [6.069, 5.692, 18.728], [9.816, 3.622, 13.752], [3.096, 0.436, 16.663], [10.606, 7.324, 16.798], [2.425, 9.3, 12.865], [1.627, 8.981, 14.912], [3.9, 2.271, 18.569], [1.653, 2.51, 15.243], [8.841, 0.295, 20.504], [3.56, 2.219, 13.78], [6.468, 0.648, 17.352], [6.992, 3.902, 16.2], [7.384, 9.345, 16.94], [3.552, 5.354, 18.562], [7.931, 4.166, 14.531], [7.761, 2.057, 14.504], [8.764, 6.181, 18.069], [1.754, 5.501, 15.1]]}, "run_times": ["melt and quench of 2 cells with the learned potential PET-MAD, 64 runs (168 atoms): 2,210 to 6,397 s each on 4 vCPUs (AMD EPYC, Intel Xeon).", "r²SCAN relaxation, 126 runs (168 atoms): 108 to 1,826 s each on 16 vCPUs (AMD EPYC, Intel Xeon).", "HSE06 single point, 4 runs (168 atoms): 455 to 894 s each on 16 vCPUs (AMD EPYC, Intel Xeon)."]}